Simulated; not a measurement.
{"material": "amorphous In₆₄Sn₃₆ oxide", "family": "amorphous oxide semiconductors", "design": {"base": "In", "second": "Sn", "second_percent": 36, "third": null, "third_percent": 0, "fourth": null, "fourth_percent": 0}, "nominal_atomic_percent": {"In": 23.88, "O": 62.69, "Sn": 13.43}, "method": "One cell of this glass, which learned potentials quenched from the melt and DFT then relaxed. One cell's values scatter about the glass's. Springs kept the hot anions from pairing. So fast a quench leaves more disorder than a real glass has, and the composition may really crystallise or unmix. VASP then calculated the cells in r²SCAN+rVV10 at one k-point, without spin. A cell counts as relaxed if no force is over 0.15 eV/Å. A learned potential proposes how the ions follow a strain or a field, and directions in which it slides are pinned. That can leave one cell's modulus a fifth too high. The moduli are Voigt's averages, an upper bound. Neighbours are counted within 1.32 times the cation's usual distance to its three nearest anions, and their means are over the cations. The mean bond length averages each kind of bond's median. The formation energy is from the elements' crystals and molecules, whose runs had their own cutoff and k-meshes, with no correction. The electrons' responses are plain r²SCAN's. ε∞ is from our DFT code, by perturbation theory on a 3×3×3 mesh, with the cells as VASP had relaxed them. The ions' part of κ is VASP's, with Born charges from a finite field at one k-point. The spectrum is VASP's, of independent electrons on a 3×3×3 mesh, with the empty bands raised by HSE06's shift. Tauc's line is fitted where α is 30,000 to 200,000 per cm, and no gap is given where it ends well below the cells' lowest transitions. The index is at 633 nm, from our DFT code's ε∞, with that spectrum's dispersion.", "check_against_measurements": {"summary": "Against measurements on dense films and bulk glasses of oxides and oxynitrides, this method's mean error, and its root-mean-square error in a change, were: density 1% low and 5% (45 cases); Young's modulus 18% low and 21% (29 cases); index 1% high and 3% (34 cases); dielectric constant κ 3% low and 37% (76 cases); Tauc gap 13% low and 23% (31 cases, and 1 with no value). Over amorphous materials of all sorts, they were 1% high and 2% for 50 bond lengths, and 1% high and 13% for 53 coordination numbers. No formation energy or thermal conductivity was compared. Those cases had ε∞ from VASP's finite field at one k-point, so the index and κ with our DFT code's ε∞ haven't been compared with measurements.", "properties": {"density": {"bar": "met", "least_change_taken_as_resolved": "12%"}, "Young's modulus": {"bar": "missed, with an error in a change of 21% (23% among films), against a bar of 11% and 64% for predicting no change", "least_change_taken_as_resolved": "26%"}, "refractive index": {"bar": "missed, with an error in a change of 4.1% among films, against a bar of 3.5% and 19% for predicting no change", "least_change_taken_as_resolved": "7%"}, "dielectric constant κ": {"bar": "missed, with an error in a change of 37% (45% among films), against a bar of 15% and 90% for predicting no change", "least_change_taken_as_resolved": "57%"}, "mean bond length": {"bar": "missed, with an error in a change of 2.7% among films, against a bar of 2% and 22% for predicting no change", "least_change_taken_as_resolved": "4%"}, "mean coordination number": {"bar": "missed, with an error in a change of 13% (15% among films), against a bar of 10% and 69% for predicting no change", "least_change_taken_as_resolved": "17%"}}}, "atoms_in_the_cell": {"In": 24, "O": 62, "Sn": 13}, "density_g_per_cm3": 6.689, "youngs_modulus_gpa": 109.683, "mean_coordination": 5.676, "mean_bond_length_angstrom": 2.114, "formation_energy_ev_per_atom": -1.771, "static_dielectric_constant": 14.466, "refractive_index": 2.176, "bulk_modulus_gpa": 112.288, "shear_modulus_gpa": 41.012, "electronic_dielectric_constant": 4.404, "hse06_gap_between_levels_at_gamma_ev": 2.074, "failures": [], "structure_from_the_learned_potential": {"cubic_cell_side_angstrom": 10.957, "positions_angstrom": {"In": [[7.241, 1.369, 9.175], [5.663, 6.273, 5.58], [4.447, 9.372, 5.038], [4.597, 6.025, 10.622], [9.287, 2.218, 1.137], [7.944, 3.617, 3.775], [1.72, 0.649, 4.437], [3.774, 3.269, 9.159], [9.493, 1.0, 4.898], [2.896, 7.882, 1.727], [10.202, 7.391, 2.747], [6.695, 7.884, 2.154], [5.902, 2.91, 1.085], [0.838, 9.75, 6.81], [0.01, 1.099, 9.094], [8.06, 8.577, 4.988], [3.052, 7.451, 8.017], [1.456, 5.581, 10.001], [4.053, 0.106, 2.064], [1.174, 3.57, 6.686], [3.741, 3.372, 4.04], [10.551, 8.23, 9.982], [4.024, 1.153, 6.991], [9.573, 4.265, 8.678]], "O": [[6.024, 5.37, 7.491], [5.799, 7.343, 9.431], [1.401, 7.581, 9.249], [2.732, 10.447, 6.001], [8.306, 6.674, 1.825], [9.616, 0.163, 0.812], [10.123, 8.563, 7.295], [2.071, 9.514, 0.695], [8.435, 1.345, 2.992], [6.07, 10.929, 2.883], [1.139, 0.908, 10.885], [6.143, 7.887, 4.262], [9.881, 3.208, 4.513], [9.068, 0.288, 8.796], [2.353, 3.958, 2.535], [10.637, 8.639, 1.131], [0.177, 2.577, 2.007], [7.56, 2.077, 5.382], [3.05, 1.093, 8.852], [3.885, 1.186, 3.997], [5.528, 2.245, 8.22], [8.019, 2.989, 8.072], [7.023, 9.356, 0.62], [10.451, 5.312, 2.318], [3.835, 9.133, 8.947], [7.927, 3.852, 1.673], [7.215, 8.031, 6.922], [4.971, 7.635, 1.031], [9.836, 3.527, 10.627], [3.959, 7.555, 6.052], [8.532, 8.232, 9.34], [1.5, 7.407, 3.258], [9.686, 7.264, 4.791], [5.214, 4.088, 10.526], [3.651, 9.27, 3.157], [2.014, 3.569, 10.333], [1.431, 7.653, 6.343], [1.68, 2.773, 4.774], [6.571, 10.335, 8.732], [10.94, 10.597, 3.583], [2.001, 0.726, 2.302], [3.382, 5.59, 8.878], [8.439, 10.367, 5.933], [2.734, 6.199, 0.604], [0.489, 5.287, 7.815], [5.822, 2.98, 3.168], [3.971, 2.022, 1.059], [0.871, 10.138, 8.905], [5.498, 10.893, 5.914], [3.063, 3.117, 7.209], [7.913, 5.318, 9.901], [0.241, 0.639, 6.08], [5.053, 2.737, 5.675], [8.334, 9.135, 2.98], [7.242, 1.428, 0.353], [10.451, 6.155, 10.462], [10.789, 2.708, 7.947], [7.065, 4.791, 5.192], [8.905, 5.778, 7.315], [3.94, 5.431, 4.531], [0.869, 5.293, 5.137], [4.468, 10.553, 0.061]], "Sn": [[7.832, 10.741, 1.804], [0.445, 10.497, 1.601], [2.382, 6.642, 4.834], [9.063, 5.251, 0.642], [6.598, 3.497, 6.794], [8.316, 9.621, 7.839], [2.002, 2.51, 1.079], [0.48, 3.97, 3.468], [10.543, 6.655, 6.546], [5.626, 9.212, 10.119], [2.655, 10.466, 9.965], [5.94, 1.283, 4.442], [7.429, 6.623, 8.463]]}}, "structure_relaxed_by_dft": {"cubic_cell_side_angstrom": 10.952, "positions_angstrom": {"In": [[7.234, 1.374, 9.169], [5.661, 6.274, 5.578], [4.449, 9.367, 5.038], [4.597, 6.024, 10.616], [9.283, 2.218, 1.135], [7.947, 3.622, 3.775], [1.723, 0.642, 4.439], [3.768, 3.274, 9.148], [9.491, 0.994, 4.9], [2.894, 7.872, 1.72], [10.198, 7.381, 2.751], [6.689, 7.885, 2.153], [5.904, 2.912, 1.084], [0.841, 9.748, 6.812], [0.011, 1.106, 9.096], [8.054, 8.575, 4.987], [3.054, 7.445, 8.008], [1.453, 5.576, 9.984], [4.057, 0.103, 2.067], [1.164, 3.562, 6.666], [3.745, 3.37, 4.033], [10.547, 8.234, 9.99], [4.016, 1.15, 6.987], [9.567, 4.262, 8.674]], "O": [[6.017, 5.367, 7.491], [5.79, 7.342, 9.423], [1.388, 7.574, 9.22], [2.733, 10.433, 6.004], [8.295, 6.671, 1.83], [9.615, 0.161, 0.81], [10.113, 8.568, 7.278], [2.057, 9.493, 0.686], [8.439, 1.34, 2.994], [6.076, 10.932, 2.879], [1.141, 0.908, 10.884], [6.132, 7.89, 4.26], [9.882, 3.204, 4.518], [9.063, 0.296, 8.791], [2.356, 3.953, 2.524], [10.621, 8.637, 1.143], [0.178, 2.564, 2.007], [7.563, 2.08, 5.383], [3.056, 1.085, 8.854], [3.889, 1.175, 3.998], [5.524, 2.245, 8.218], [8.02, 2.991, 8.064], [7.011, 9.357, 0.618], [10.435, 5.297, 2.325], [3.832, 9.13, 8.937], [7.923, 3.853, 1.671], [7.206, 8.031, 6.92], [4.966, 7.62, 1.041], [9.838, 3.529, 10.622], [3.96, 7.552, 6.049], [8.529, 8.228, 9.335], [1.491, 7.404, 3.244], [9.673, 7.252, 4.791], [5.208, 4.085, 10.524], [3.643, 9.258, 3.159], [2.008, 3.563, 10.326], [1.425, 7.655, 6.321], [1.687, 2.766, 4.761], [6.568, 10.337, 8.725], [10.933, 10.582, 3.59], [2.005, 0.719, 2.307], [3.385, 5.583, 8.869], [8.434, 10.368, 5.931], [2.726, 6.188, 0.598], [0.492, 5.286, 7.804], [5.824, 2.982, 3.166], [3.978, 2.02, 1.057], [0.863, 10.134, 8.904], [5.502, 10.886, 5.918], [3.046, 3.1, 7.207], [7.906, 5.318, 9.904], [0.246, 0.649, 6.086], [5.047, 2.741, 5.67], [8.332, 9.133, 2.981], [7.241, 1.424, 0.355], [10.452, 6.164, 10.481], [10.795, 2.716, 7.956], [7.065, 4.801, 5.185], [8.904, 5.785, 7.324], [3.935, 5.432, 4.518], [0.875, 5.289, 5.121], [4.459, 10.536, 0.069]], "Sn": [[7.835, 10.732, 1.8], [0.444, 10.491, 1.606], [2.38, 6.646, 4.822], [9.059, 5.252, 0.644], [6.59, 3.498, 6.792], [8.313, 9.62, 7.837], [2.009, 2.505, 1.075], [0.485, 3.961, 3.461], [10.54, 6.66, 6.547], [5.626, 9.214, 10.103], [2.652, 10.457, 9.959], [5.944, 1.283, 4.445], [7.42, 6.621, 8.463]]}}, "run_times": ["melt and quench on the learned potential PET-MAD-S 1.6 (99 atoms): 5,874 s on 4 vCPUs (Intel Xeon).", "melt and quench on the learned potential PET-MAD-S 1.6, 2 runs (99 atoms): 2,923 to 5,347 s each on 16 vCPUs (AMD EPYC).", "r²SCAN response to a field in our DFT code, 4 runs (99 to 102 atoms): 30 to 36 s each on one H100."]}